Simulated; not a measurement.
{"formula": "Ca3LaCo8P8", "space_group": "P4/mmm", "property": "magnetic ground state among collinear orders", "method": {"name": "r²SCAN", "program": "dft", "known_error": "On metals of V to Ni other than oxides and halides in our tests, it told rightly whether a magnet has a net moment or is an antiferromagnet in 82 of 96, made strong magnets' net moments 14% too large on average, and gave moments to 13 of 22 that have no magnetic order. Its competing phases and elements may have used any of our builds. Put on one zero, their energies agreed within 0.13 meV per atom in nine of ten, but about one magnetic run in fifty ended in another state."}, "notes": ["The moments are spins alone, and a site's is that within a sphere whose radius is about 0.4 of its atom's shortest bond.", "A label such as Co1 counts that element's sites, in the structure's order.", "The polarisation is averaged over about 0.1 eV.", "Moments that are too large can reverse the polarisation's sign, as they do in iron.", "r²SCAN puts the magnetic metals Cr, Fe and Co too low in energy beside many of their compounds, so one that has been made can seem unstable, most of all where that element is among its competing phases.", "In our tests r²SCAN made most magnetic metals' net moments too large, a few by over half. A weak moment can be several times too large, and even a large one may not be real."], "caution": "Some of these results are doubtful; see the notes after them.", "structure": {"cell": {"a": 3.836, "c": 19.719}, "sites": [["Ca", "1a", 0, 0, 0], ["Ca", "2h", 0.5, 0.5, 0.2417], ["La", "1b", 0, 0, 0.5], ["Co", "4i", 0, 0.5, 0.1208], ["Co", "4i", 0, 0.5, 0.362], ["P", "2g", 0, 0, 0.1769], ["P", "2g", 0, 0, 0.3062], ["P", "2h", 0.5, 0.5, 0.0647], ["P", "2h", 0.5, 0.5, 0.4176]], "relaxed_in": "r²SCAN", "starting_structure": "a guess, made by putting other elements into another crystal's structure, and relaxing or resizing it with learned potentials"}, "values": {"magnetic_order": "ferromagnetic", "kind_of_order_is_decided_in_this_method": false, "net_moment_μB_per_formula_unit": 5.84, "magnetisation_T": 0.23, "site_moments_μB": {"La": 0.05, "Co1": 0.73, "Co2": 0.76}, "spin_polarisation_at_fermi_level_percent": 13, "list_of_orders": [{"order": "parallel spins", "energy_meV_per_magnetic_atom": 0}, {"order": "spins opposed in none of the Co1–Co1 pairs at 2.71 Å, none of the Co1–Co2 pairs at 4.76 Å, all of the Co1–Co1 pairs at 4.76 Å and none of the Co2–Co2 pairs at 5.44 Å", "energy_meV_per_magnetic_atom": 0.1}, {"order": "spins opposed in none of the Co1–Co1 pairs at 2.71 Å, all of the Co1–Co2 pairs at 4.76 Å, none of the Co1–Co1 pairs at 4.76 Å and none of the Co2–Co2 pairs at 5.44 Å", "energy_meV_per_magnetic_atom": 0.2}, {"order": "spins opposed in all of the Co1–Co1 pairs at 2.71 Å, all of the Co1–Co2 pairs at 4.76 Å, all of the Co1–Co1 pairs at 4.76 Å and all of the Co2–Co2 pairs at 5.44 Å (0.3 μB on Co)", "energy_meV_per_magnetic_atom": 121}]}, "ground_state": {"method": "r²SCAN", "program": "dft", "energy_above_hull_meV_per_atom": 1}, "notes_on_the_results": {"notes": ["By their coarse meshes of k-points, the list's energies can be several meV off.", "The magnetic order is undecided, since the lowest states are too close to rank with confidence. One of them has opposed spins and no net moment, and the values are for another.", "This is the lowest state found from 60 collinear starts. The list's distances and energies, per Co, are from rougher runs with fewer k-points, on the structure relaxed from parallel spins. With the full k-points, and relaxed only where that promised a gain, the best other state (spins opposed in none of the Co1–Co1 pairs at 2.71 Å, none of Co1–Co2 at 4.76 Å, none of Co1–Co1 at 4.76 Å and all of Co2–Co2 at 5.44 Å) lies 0.6 meV per Co higher. The list leaves out further states, from +0.3 up."]}}